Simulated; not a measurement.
{"formula": "ZrSiS", "space_group": "P4/nmm", "property": "relaxed structure and ground state", "method": {"name": "MS2", "program": "VASP 6.6.1", "in_general": "The crystal is relaxed with density functional theory in VASP, a plane-wave PAW code, using MS2, a meta-GGA functional, with spin. DFT starts from a learned potential's guess (PET-MAD or PET-OMat) where that lies near the starting structure, and from the starting structure too where the guess goes far. A few collinear magnetic orders are tried wherever a moment survives, and the relaxation keeps the starting symmetry unless such an order lowers it. All this is at 0 K, for perfectly ordered crystals, without zero-point energy, spin–orbit coupling, a Hubbard U or long-range dispersion forces. VASP gives the energies, forces and stresses, and our own optimiser moves the atoms and the cell, with the stress corrected for the finite cutoff. In our tests, runs on one structure settled in states up to 0.17 eV per atom apart, and volumes were up to 8% too small."}, "values": {"volume_Å3_per_atom": 16.94, "density_g_per_cm3": 4.95, "formation_energy_eV_per_atom": -1.273, "band_gap_eV": 0.0, "magnetic_order": "none"}, "structure": {"origin_choice": 2, "cell": {"a": 3.546, "c": 8.083}, "sites": [["Zr", "2c", 0.25, 0.25, 0.2697], ["Si", "2a", 0.75, 0.25, 0], ["S", "2c", 0.25, 0.25, 0.6211]], "relaxed_in": "MS2", "starting_structure": "a measured one from the Crystallography Open Database", "before_relaxation": {"space_group": "P4/nmm", "origin_choice": 2, "cell": {"a": 3.55, "c": 8.07}, "sites": [["Zr", "2c", 0.25, 0.25, 0.271], ["Si", "2a", 0.75, 0.25, 0], ["S", "2c", 0.25, 0.25, 0.622]]}}, "measured": ["Measured at an unlisted temperature: a = 3.550 Å and c = 8.070 Å (Onken et al., Zeitschrift für anorganische und allgemeine Chemie 333, 267, 1964; COD 1538429). The relaxed volume is 0.1% smaller. In the measured cell, the relaxed fractional coordinates put every atom within 0.01 Å of its measured place."], "notes_on_the_results": {"notes": ["Relaxed ZrSiS: space group P4/nmm, 6 atoms in the primitive cell, 16.94 Å³ per atom, 4.95 g/cm³", "Neighbours: Zr has 5 S (4 at 2.66 and 1 at 2.84 Å), 4 Si at 2.81 Å and 4 Zr at 3.55 Å. Si has 4 Si at 2.51 Å and 4 Zr at 2.81 Å. S has 5 Zr (4 at 2.66 and 1 at 2.84 Å) [SZr₅ square pyramid].", "Formation energy: −1.273 eV per atom, from hcp Zr (space group P6_3/mmc), Si (space group Fd-3m) and orthorhombic S₈ (space group Fddd).", "Magnetism: no moments. No lower state came from starting with parallel spins.", "Band gap (MS2): none, as the valence and conduction bands overlap, by at least 0.45 eV. The density of states at the Fermi level, averaged over about 0.1 eV, is 0.11 per eV per atom."]}, "run_times": {"this_calculation": ["VASP, MS2 single point, 4 runs (6 atoms): from 44 s (256 k-points, light settings) to 2.0 min (256 k-points, spin-polarised, light settings) on 4 vCPUs (AMD EPYC), summing to 4.9 min.", "The learned potential PET-OMat, finite-difference Hessian to precondition DFT's relaxation, 2 runs (6 atoms): 9 to 12 s each on 4 vCPUs.", "VASP, MS2 relaxation, 2 runs (6 atoms, 3 steps): 2.9 min (432 k-points) and 4.1 min (196 k-points) on 4 vCPUs (AMD EPYC).", "VASP, MS2 single point with band energies (6 atoms, 432 k-points, bands at 481 k-points): 14 min on 4 vCPUs (AMD EPYC).", "Together these used 1.7 vCPU-hours."]}}